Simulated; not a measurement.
{"formula": "Ba2MgF6", "space_group": "I4/mmm", "property": "dielectric response", "method": {"name": "r²SCAN perturbation theory, at 0 K", "program": "dft", "known_error": "In our tests against measurements, in r²SCAN, electronic permittivities of main-group and closed-shell compounds were typically 4% too high (65 crystals), and static ones under 20 were 4% off (85, mostly measured at room temperature)."}, "notes": ["The indices and the reflectance, at normal incidence, hold well below the gap and above the vibrations, and the polarisability is by Clausius and Mossotti's relation. A single permittivity is a mean over directions, and the single index and the reflectance follow from the mean electronic permittivity. The principal indices are listed lowest first, and the birefringence is their spread.", "Tensors have x along a and y in the plane of a and b, and a Born tensor is that of the atom at its site's listed position, with a row for each direction of the field. An element's sites are numbered in the structure's order.", "The listed frequencies are harmonic, at Γ and transverse, with each degenerate set given once. Stability away from Γ wasn't calculated.", "The remaining notes are on the crystal's structure and ground state.", "The gap of a halide in r²SCAN is typically 25 to 35% too narrow, by our tests."], "structure": {"cell": {"a": 4.034, "c": 16.385}, "sites": [["Ba", "4e", 0, 0, 0.3495], ["Mg", "2a", 0, 0, 0], ["F", "4c", 0, 0.5, 0], ["F", "4d", 0, 0.5, 0.25], ["F", "4e", 0, 0, 0.1174]], "relaxed_in": "r²SCAN", "starting_structure": "a calculated one, made by putting other elements into a structure from the Materials Project or the Crystallography Open Database and relaxing it with the learned potential PET-OMat"}, "values": {"static_permittivity": 12.5, "electronic_permittivity": 2.4, "ionic_permittivity": 10.1, "refractive_index": 1.55, "principal_refractive_indices": [1.543, 1.553, 1.553], "birefringence": 0.01, "reflectance_below_the_gap": 0.046, "electronic_polarisability_Å3_per_formula_unit": 10.1, "static_permittivity_tensor": [[12.2, 0, 0], [0, 12.2, 0], [0, 0, 13.1]], "electronic_permittivity_tensor": [[2.41, 0, 0], [0, 2.41, 0], [0, 0, 2.38]], "born_charges_e": [{"site": "Ba", "mean": 2.66, "tensor": [[2.7, 0, 0], [0, 2.7, 0], [0, 0, 2.58]]}, {"site": "Mg", "mean": 2.03, "tensor": [[1.99, 0, 0], [0, 1.99, 0], [0, 0, 2.1]]}, {"site": "F1", "mean": -1.16, "tensor": [[-1.0, 0, 0], [0, -1.28, 0], [0, 0, -1.2]]}, {"site": "F2", "mean": -1.31, "tensor": [[-1.29, 0, 0], [0, -1.29, 0], [0, 0, -1.36]]}, {"site": "F3", "mean": -1.2, "tensor": [[-1.26, 0, 0], [0, -1.26, 0], [0, 0, -1.07]]}], "infrared_active_frequencies_cm-1": [87, 88, 164, 216, 276, 298, 347, 439, 553], "permittivity_that_each_adds": [3.68, 3.06, 0.83, 1.32, 0.51, 0.35, 0.08, 0.18, 0.09], "other_optical_frequencies_cm-1": [81, 153, 171, 184, 236, 296, 407], "highest_polar_longitudinal_frequency_cm-1": 593}, "ground_state": {"method": "r²SCAN", "program": "dft", "energy_above_hull_meV_per_atom": 7, "magnetic_order": "none"}, "notes_on_the_results": {"notes": ["Of the 10.1 that the ions add to the mean permittivity, 3.68 comes from the vibration at 87 cm⁻¹ (kinetic energy 63% F, 21% Ba and 15% Mg), 3.06 from that at 88 cm⁻¹ (62% F, 27% Ba and 11% Mg) and 1.32 from that at 216 cm⁻¹ (90% F). The polar vibrations' mean frequency, weighted by what each adds and taken over inverse squares, is 103 cm⁻¹.", "The lowest optical vibration's kinetic energy is 99% Ba, and the highest one's 62% Mg and 38% F.", "The structure's symmetry forbids piezoelectricity."]}, "run_times": {"this_property": ["r²SCAN DFPT Γ-point phonons, permittivity and Born charges with their ground state (9 atoms, 64 k-points, further k-points of its own for the field's response): 33 s on 4 vCPUs (AMD EPYC)."]}}